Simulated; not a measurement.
{"formula": "Sr12As6N", "space_group": "R-3", "property": "Bader charges", "method": {"name": "r²SCAN+rVV10, with Bader's analysis of the density", "program": "our DFT code", "known_error": "In our tests on over 100 crystals, our DFT code's and VASP's mean charges of an element differed by 0.01 e in the median, and by about 0.3 e at most, in perchlorates, where our DFT code's match a calculation with all the electrons."}, "notes": ["A Bader charge is not an oxidation state: in a salt it's usually smaller, and in an alloy it also counts how the atoms share the space.", "Our own script averages the atoms' charges, and gives any maximum of the density on a bond between two like atoms of a non-metal or metalloid to those atoms.", "Electrons between the atoms, as in an electride, count as an atom's unless the density has a maximum there.", "The remaining notes are on the crystal's structure and ground state.", "r²SCAN+rVV10 can give a metal moments that are too large, or that the real one lacks, and can choose the wrong order."], "caution": "The crystal's structure or ground state is in some doubt; see the notes after the results.", "values": {"mean_charges_e": {"Sr": 1.3, "As": -2.12, "N": -2.57}, "mean_basin_volumes_Å3": {"Sr": 24.1, "As": 50.6, "N": 37.5}, "electrons_outside_the_atoms_per_formula_unit": 0.35}, "structure": {"cell": {"a": 13.226, "c": 12.646}, "sites": [["Sr", "18f", 0.031, 0.2089, 0.3961], ["Sr", "18f", 0.0516, 0.1874, 0.885], ["As", "18f", 0.053, 0.2826, 0.6465], ["N", "3a", 0, 0, 0]], "relaxed_in": "r²SCAN+rVV10", "starting_structure": "a calculated one from the Alexandria database"}, "ground_state": {"method": "r²SCAN+rVV10", "program": "our DFT code", "energy_above_hull_meV_per_atom": 89, "magnetic_order": "ferromagnetic", "kind_of_order_is_decided_in_this_method": false}, "notes_on_the_results": {"notes": ["The density has maxima away from the nuclei, whose 0.35 electrons per formula unit belong to no atom.", "The remaining notes are on the crystal's structure and ground state.", "The magnetic order is undecided, since a rougher run with opposed spins, which are slight within the atomic spheres, ended near or below parallel spins and wasn't followed up.", "The ground state's bands, in r²SCAN+rVV10, touch or overlap only slightly, and that functional can close a real gap."]}, "run_times": {"this_property": ["Our DFT code, r²SCAN+rVV10 single point with Bader charges (19 atoms, 160 k-points, spin-polarised): 2.8 min on 16 vCPUs (Intel Xeon)."]}}